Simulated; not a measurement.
{"formula": "Ba2Pt5Si4", "space_group": "C2/m", "property": "orbital make-up of the electronic states", "method": {"name": "r²SCAN, with Löwdin's projections of the states", "program": "our DFT code", "known_error": "In our tests on 61 crystals, our DFT code and VASP agreed within 0.05 eV on a centre and 1 point on a share nine times in ten, but another choice of orbitals often changes a share by 10 to 60% of itself, and typically moves a centre by 0.1 eV, or by 0.3 for an early metal's d and 0.7 for a metal's p."}, "notes": ["Our DFT code projects the states on free atoms' orbitals, made orthogonal by Löwdin's method, and our own script averages over energy, so counts and shares are approximate.", "A shell's centre is the mean energy of the middle 80% of its filled states, over all its element's atoms, and its marks are the means around their 10% and 90% points. Its count includes its share of the bonds, so a formally empty shell has one too.", "Energies are from the Fermi level, and states are counted down to −12 eV, or −17 for Ba 5p and Si 3p. A shell may have gaps between its marks, so its centre is a mean and needn't be a level. Weight in a distant band can pull a mark far out, and the centre too.", "Densities of states are of both spins, and are converged to about 5%, except beside narrow peaks and in dips. Those at the Fermi level are averaged over about 0.1 eV, so beside a steep edge they take in its tail.", "The rest of the states lies in shells that aren't named, such as most elements' outer s, or in no orbital, as between the atoms. Most metals' empty p shells aren't projected on, so their neighbours' counts and shares take in part of that weight.", "The empty d shell of Ba is projected on for the shares, and not for the counts.", "The d shell of Ba is wide enough to take in part of the neighbours' states, so its weight at the Fermi level can be too high.", "These states are calculated without spin–orbit coupling, which would split Ba 5p and Pt 5d."], "structure": {"cell": {"a": 10.599, "b": 7.079, "c": 7.521, "beta": 124.65}, "sites": [["Ba", "4i", 0.4216, 0, 0.1515], ["Pt", "2a", 0, 0, 0], ["Pt", "8j", 0.1665, 0.1991, 0.5858], ["Si", "4i", 0.0495, 0, 0.7194], ["Si", "4i", 0.2243, 0, 0.3639]], "relaxed_in": "r²SCAN", "starting_structure": "a calculated one from the Alexandria database"}, "values": {"filled_shells": {"Ba 5p": {"electrons_per_atom": 6.0, "centre_eV": -13.73, "lower_mark_eV": -14.3, "upper_mark_eV": -13.1}, "Pt 5d": {"electrons_per_atom": 9.1, "centre_eV": -3.7, "lower_mark_eV": -6.1, "upper_mark_eV": -1.9}, "Si 3p": {"electrons_per_atom": 3.0, "centre_eV": -3.99, "lower_mark_eV": -8.1, "upper_mark_eV": -0.6}}, "states_at_the_fermi_level_per_eV_per_atom": 0.46, "mean_states_per_eV_per_atom_in_ranges_from_the_fermi_level": {"−1.5 to 0 eV": 0.41, "−0.3 to 0 eV": 0.41, "0 to 0.3 eV": 0.43, "0 to 1.5 eV": 0.29}, "shares_at_the_fermi_level_percent": {"Si 3p": 36, "Pt 5d": 28, "Ba 5d": 19, "the rest": 17}, "states_at_the_fermi_level_per_eV_per_atom_of_its_element": {"Ba 5d": 0.48, "Pt 5d": 0.29, "Si 3p": 0.46}}, "ground_state": {"method": "r²SCAN", "program": "our DFT code", "energy_above_hull_meV_per_atom": 101, "magnetic_order": "none"}, "notes_on_the_results": {"notes": ["Within 1.5 eV of the Fermi level the density of states, per eV and atom and averaged over about 0.1 eV, is highest (0.48) at +0.05 eV. Within 1.5 eV of the Fermi level it is lowest (0.18) at +1.05 eV."]}, "run_times": {"this_property": ["Our DFT code, r²SCAN single point with density of states, 2 runs (11 atoms, 7×7×7 k-mesh, 13×13×13 k-mesh for the density of states): 98 s to 2.0 min each on 16 vCPUs (Intel Xeon).", "Of these, the runs added for the analysis of the shells (methods run: r²SCAN) used 32 vCPU-minutes.", "Of these, the runs added for the analysis of the Fermi level (methods run: r²SCAN) used 26 vCPU-minutes.", "A calculation may also rest on runs that weren't added for it."]}}